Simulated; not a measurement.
{"formula": "V2O3(OH)2", "space_group": "C2/m", "property": "surface energy and band edges", "of": {"face": "(1 0 0)", "termination": "O, with VH at 0.51 Å beneath it as cut"}, "method": {"name": "r²SCAN+U+rVV10 (U = 1 eV on V) on a slab", "program": "dft"}, "notes": ["The cut breaks 13.6 V–O (1.95 Å) bonds per nm², for the two new faces together.", "In the slab's middle, the orbitals that have a U started from the crystal's own filling. Near its faces they went on from a thinner slab's, which had started from that too. The free atoms were slightly shaken. The outer ions' other fillings weren't searched, and one may lie lower.", "The slab is bare and stoichiometric. A learned potential (PET-OMat) chose its cut and starting positions, from which r²SCAN+U+rVV10 relaxed it, with its middle held.", "The remaining notes are on the crystal's structure and ground state.", "r²SCAN+U+rVV10 can choose the wrong magnetic order, or give one to a crystal that really has none.", "A U can give moments to a compound with one d electron that really has none, as it does the metal SrVO₃, and VO₂, whose ions really pair."], "caution": "Some of these results are doubtful; see the notes after them.", "values": {"surface_energy_J_per_m2": null, "ionisation_energy_eV": null, "electron_affinity_eV": null}, "structure": {"cell": {"a": 11.591, "b": 2.995, "c": 4.919, "beta": 92.39}, "sites": [["V", "4i", 0.1441, 0, 0.8905], ["O", "2a", 0, 0, 0], ["O", "4i", 0.3116, 0, 0.8629], ["O", "4i", 0.3698, 0, 0.3604], ["H", "4i", 0.3558, 0, 0.5601]], "relaxed_in": "r²SCAN+U+rVV10 (U = 1 eV on V)", "starting_structure": "a calculated one from the Materials Project", "slab": {"atoms": 27, "thickness_A": 17.4, "surface_cell": {"a": 2.99, "b": 4.92, "gamma": 90.0}}}, "ground_state": {"method": "r²SCAN+U+rVV10", "program": "dft", "energy_above_hull_meV_per_atom": 46, "magnetic_order": "ferromagnetic", "kind_of_order_is_decided_in_this_method": false}, "notes_on_the_results": {"notes": ["The slab, or the cell that it's set against, may not have kept the crystal's state of spins and orbitals, since the slab has under a quarter of that cell's gap. So its figures are unreliable, and none is given as a value.", "The remaining notes are on the crystal's structure and ground state.", "The magnetic order is undecided, since the lowest states are too close to rank with confidence.", "The gap depends on the order: in r²SCAN+U+rVV10 and on the same k-points, another state, with opposed spins and no net moment, has a gap that is 0.11 eV wider."], "on_the_method": {"known_error": "None applies, since it gives no value."}}, "run_times": {"this_property": ["The learned potential PET-OMat, first guess at the structure, which DFT may not use (9 atoms): 12 s on 4 vCPUs (AMD EPYC).", "The learned potential PET-OMat, screening and relaxations of candidate slabs, 3 runs (at most 96 atoms): from 89 s (1 face) to 9.2 min (14 faces) on 16 vCPUs (AMD EPYC), summing to 13 min.", "r²SCAN+U+rVV10 relaxation in a fixed cell, 11 runs (spin-polarised): from 20 s (9 atoms, 350 k-points, 6 steps) to 7.0 min (54 atoms, 12 k-points, cell with vacuum, 23 steps) on 16 vCPUs (AMD EPYC), summing to 23 min.", "r²SCAN+U+rVV10 single point, 13 runs (spin-polarised): from 10 s (9 atoms, 360 k-points) to 2.4 min (90 atoms, 20 k-points, cell with vacuum) on 16 vCPUs (AMD EPYC), summing to 8.7 min.", "r²SCAN+U+rVV10 single point with band energies, 4 runs (spin-polarised): from 8 s (9 atoms, 270 k-points, bands at 1 k-point) to 4.6 min (90 atoms, 20 k-points, bands at 29 k-points, cell with vacuum) on 16 vCPUs (AMD EPYC), summing to 8.2 min.", "r²SCAN+U+rVV10 single point with band energies (9 atoms, 135 k-points, bands at 1 k-point, spin-polarised): 10 s on 4 vCPUs (AMD EPYC).", "HSE06 single point with band energies (9 atoms, 135 k-points, bands at 9 k-points, spin-polarised): 43 s on 16 vCPUs (AMD EPYC).", "HSE06 single point, 2 runs (spin-polarised, cell with vacuum): 19 min (27 atoms, 18 k-points) and 2.0 h (54 atoms, 9 k-points) on 16 vCPUs (AMD EPYC).", "Together these used 51 vCPU-hours.", "These runs were for 4 cuts of its faces together."]}}